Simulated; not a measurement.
{"formula": "Cs2NaInI4", "space_group": "P2/m", "property": "relaxed structure and formation energy", "method": {"name": "r²SCAN+rVV10", "program": "our DFT code"}, "notes": ["A learned potential took the relaxation's first steps, and DFT finished it. No distortion of lower symmetry was looked for, except any that an order of spins or orbitals brings, so the crystal may be unstable against one.", "The values with spin–orbit coupling rest on a further run, with no atom moved. All the others leave it out. In our tests on six compounds, our DFT code and VASP differed by 0.01 eV per atom on average in the coupling's effect on the formation energy.", "The hull is built from a list of measured and predicted phases of these elements, in the same method. Most of those were relaxed by a learned potential and then loosely by DFT, which in a few left the potential's cell as it was.", "A label such as Cs1 counts that element's sites, in the structure's order.", "The formation energy is relative to bcc Cs, bcc Na, fcc In and solid I₂.", "Our list of phases has no other structure of this formula, so none was compared.", "The gap of a halide in r²SCAN+rVV10 is typically 25 to 35% too narrow, by our tests."], "structure": {"cell": {"a": 8.768, "b": 4.995, "c": 8.874, "beta": 108.63}, "sites": [["Cs", "1a", 0, 0, 0], ["Cs", "1e", 0.5, 0.5, 0], ["Na", "1f", 0, 0.5, 0.5], ["In", "1g", 0.5, 0, 0.5], ["I", "2m", 0.2254, 0, 0.708], ["I", "2n", 0.2492, 0.5, 0.2873]], "relaxed_in": "r²SCAN+rVV10", "before_relaxation": {"source": "a calculated one from the Alexandria database", "space_group": "P2/m", "cell": {"a": 8.95, "b": 5.153, "c": 9, "beta": 109.09}, "sites": [["Cs", "1a", 0, 0, 0], ["Cs", "1e", 0.5, 0.5, 0], ["Na", "1f", 0, 0.5, 0.5], ["In", "1g", 0.5, 0, 0.5], ["I", "2m", 0.2278, 0, 0.7103], ["I", "2n", 0.2497, 0.5, 0.2863]]}}, "values": {"formation_energy_eV_per_atom": -1.332, "energy_above_hull_meV_per_atom": 67, "cohesive_energy_eV_per_atom": 2.73, "band_gap_eV": 2.9, "gap_is_direct": false, "least_direct_gap_eV": 3.07, "density_g_per_cm3": 4.11, "volume_Å3_per_atom": 46.03, "magnetic_order": "none", "formation_energy_with_spin_orbit_eV_per_atom": -1.318, "band_gap_with_spin_orbit_eV": 2.85, "least_direct_gap_with_spin_orbit_eV": 2.99, "dimensions_of_bonding": 3, "is_polar": false, "nearest_neighbours_Å": {"Na–I": 3.31, "In–I": 3.46, "Cs–I": 3.73}, "neighbours": {"Cs1": "6 I (2 at 3.73 and 4 at 3.74 Å) [CsI₆ octahedron, angles 81 to 99°]", "Cs2": "6 I (4 at 3.84 and 2 at 3.86 Å) [CsI₆ octahedron, angles 81 to 99°]", "Na": "6 I (2 at 3.31 and 4 at 3.35 Å) [NaI₆ octahedron, angles 84 to 96°]", "In": "6 I (4 at 3.46 and 2 at 3.47 Å) [InI₆ octahedron, angles 82 to 98°]", "I1": "2 Na at 3.35 Å, 1 In at 3.47 Å and 3 Cs (1 at 3.73 and 2 at 3.84 Å)", "I2": "1 Na at 3.31 Å, 2 In at 3.46 Å and 3 Cs (2 at 3.74 and 1 at 3.86 Å)"}, "lowest_mixture_of_other_formulas": [{"formula": "CsI", "space_group": "Pm-3m", "share_of_atoms": 0.5, "formation_energy_eV_per_atom": -1.802, "structure_is_from": "the Materials Project"}, {"formula": "InI", "space_group": "Cmcm", "share_of_atoms": 0.25, "formation_energy_eV_per_atom": -0.522, "structure_is_from": "the Materials Project"}, {"formula": "NaI", "space_group": "Fm-3m", "share_of_atoms": 0.25, "formation_energy_eV_per_atom": -1.472, "structure_is_from": "the Materials Project"}], "energy_above_that_mixture_meV_per_atom": 67}, "notes_on_the_results": {"notes": ["Through its 6 I, Na shares edges with 2 Na and 4 In. Through its 6 I, In shares edges with 4 Na and 2 In. That count leaves out Cs.", "No moments survive from a start with parallel spins.", "The band gap is indirect, from the zone-boundary point k = (0, 0.5, 0.5) to the zone-boundary point k = (0, 0, 0.5). The least direct gap lies at the zone-boundary point k = (0, 0, 0.5). Here k is in the reciprocal axes of the conventional cell."], "on_the_method": {"known_error": "On compounds with a large volume per atom in our tests, it missed measured formation enthalpies by 0.06 eV per atom and volumes by 1.7% on average. Its competing phases and elements may have used any of our builds. Put on one zero, their energies agreed within 0.13 meV per atom in nine of ten, but about one magnetic run in fifty ended in another state."}}, "run_times": {"relaxation_and_ground_state": ["The learned potential PET-MAD, first guess at the structure, which DFT may not use (8 atoms): 11 s on 4 vCPUs (Intel Xeon).", "Our DFT code, r²SCAN+rVV10 single point, 2 runs (8 atoms): 16 s (16 k-points) and 30 s (32 k-points, spin-polarised) on 4 vCPUs (Intel Xeon).", "Our DFT code, r²SCAN+rVV10 relaxation, 2 runs (8 atoms): 10 s (120 k-points, 2 steps) and 14 s (32 k-points, 5 steps) on 16 vCPUs (Intel Xeon).", "Our DFT code, r²SCAN+rVV10 single point with band energies (8 atoms, 32 k-points, bands at 69 k-points): 10 s on 16 vCPUs (Intel Xeon).", "Our DFT code, r²SCAN+rVV10 single point with band energies, 2 runs (8 atoms, 32 k-points): 15 s (bands at 10 k-points) and 31 s (bands at 31 k-points) on 4 vCPUs (Intel Xeon).", "Our DFT code, r²SCAN+rVV10+SOC single point with band energies (8 atoms, 16 k-points, bands at 12 k-points): 14 s on 16 vCPUs (Intel Xeon).", "Together these used 20 vCPU-minutes."]}}